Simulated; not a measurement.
{"formula": "LaNiO2", "space_group": "P4/mmm", "property": "the elastic constants, and the bulk, shear and Young's moduli, in a hybrid", "method": {"name": "small strains in a hybrid, starting from the crystal as relaxed in B3LYP", "program": "dft", "run_in": "B3LYP", "in_general": "The crystal is strained slightly along each independent direction, in the hybrid that relaxed it and its own magnetic order. Each cell's atoms are relaxed on a coarse k-mesh, and r²SCAN's change of stress on a fine one corrects for that, except in a magnetic or correlated insulator, or where a strain nearly closes r²SCAN's gap. The moduli are Hill's means at 0 K. The DFT code relaxes the crystal and each strained cell's atoms, and gives the stresses. Our own scripts combine them and fit the constants.", "caveats": ["Those differ slightly, which adds to the error of any difference between the runs, and can by itself fail a check."]}, "caution": "Some of these results are doubtful; see the notes after them.", "values": {"bulk_modulus_in_GPa": 145, "shear_modulus_in_GPa": 60, "Young's_modulus_in_GPa": 159}, "structure": {"cell": {"a": 4.018, "c": 3.378}, "sites": [["La", "1a", 0, 0, 0], ["Ni", "1d", 0.5, 0.5, 0.5], ["O", "2e", 0, 0.5, 0.5]], "relaxed_in": "B3LYP", "starting_structure": "a calculated one from the Materials Project"}, "notes_on_the_results": {"notes": ["The DFT code strained the relaxed crystal in B3LYP. Its largest moment is 0.95 μB. Its stresses are corrected for a coarse k-mesh by runs of r²SCAN. r²SCAN has next to no gap there, so a second coarse mesh checks that correction. With unscreened exchange a metal's shear constants may be further off.", "Elastic constants in GPa (atoms relaxed under strains of about 2%, x along a and y in the plane of a and b): C₁₁ = 288, C₁₂ = 140, C₁₃ = 51.4, C₃₃ = 262, C₄₄ = 30.7, C₆₆ = 88.3.", "A polycrystal, by Hill's mean: bulk modulus 145 GPa, shear modulus 60.2 GPa, Young's modulus 159 GPa, Poisson's ratio 0.32. The crystal is so anisotropic that the mean is only a rough guide, since Reuss's and Voigt's bounds put the shear modulus between 50.9 and 69.6 GPa.", "With 200 k-points on the coarse mesh in place of 108, the bulk and shear moduli are 145 and 59.3 GPa, and single strains' stiffnesses move by up to 3%.", "Held at B3LYP's lattice and not its own, and with its atoms relaxed, r²SCAN gives a bulk modulus of 134 GPa and a shear modulus of 63.5 GPa."], "on_the_method": {"caveats": ["The DFT code strained the relaxed crystal in B3LYP. Its largest moment is 0.95 μB. Its stresses are corrected for a coarse k-mesh by runs of r²SCAN.", "r²SCAN has next to no gap there, so a second coarse mesh checks that correction. With unscreened exchange a metal's shear constants may be further off.", "With 200 k-points on the coarse mesh in place of 108, the bulk and shear moduli are 145 and 59.3 GPa, and single strains' stiffnesses move by up to 3%."]}}, "run_times": {"this_calculation": ["r²SCAN relaxation in a fixed cell for the elastic constants, 5 runs (8 atoms, 2,880 k-points, spin-polarised, 1 step): 86 s to 3.1 min each on 16 vCPUs, summing to 12 min.", "B3LYP relaxation in a fixed cell for the elastic constants, 5 runs (8 atoms, 108 k-points, spin-polarised, 1 step): 1.8 to 4.1 min each on 16 vCPUs, summing to 12 min.", "r²SCAN single point for the elastic constants, 9 runs (8 atoms, spin-polarised): from 20 s (108 k-points) to 47 s (200 k-points) on 4 vCPUs (Intel Xeon), summing to 5.1 min.", "r²SCAN single point for the elastic constants, 5 runs (8 atoms, 2,880 k-points, spin-polarised): 36 s to 3.2 min each on 16 vCPUs, summing to 10 min.", "B3LYP single point for the elastic constants, 4 runs (8 atoms, 200 k-points, spin-polarised): 2.6 to 4.6 min each on 16 vCPUs, summing to 13 min.", "Together these used 13 vCPU-hours."]}}